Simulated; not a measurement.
{"formula": "Mo2Si", "space_group": "I4/mcm", "property": "surface energy and work function", "of": {"face": "(1 0 1)", "termination": "Mo, with Si at 0.35 Å beneath it as cut"}, "method": {"name": "r²SCAN on a slab", "program": "dft", "known_error": "In our r²SCAN tests, work functions were 0.2 eV too low on average and up to 0.7 (37 faces of 16 crystals), and five elements' mean surface energies within 21% of measurement; compounds' are untested."}, "notes": ["The surface stress is rough: in our test on one face of a metal, it went from 0.8 to 1.9 N/m with the mesh and the thickness.", "The cut breaks 39.4 Mo–Mo (2.65 to 3.16 Å), 17.5 Mo–Si (2.55 Å) and 4.4 Si–Si (2.46 Å) bonds per nm², for the two new faces together.", "The slab is bare and stoichiometric. A learned potential (PET-OMat) chose its cut and starting positions, from which r²SCAN relaxed it. A reconstruction may have been missed, and no other thickness was tried."], "structure": {"cell": {"a": 5.93, "c": 4.922}, "sites": [["Mo", "8h", 0.1578, 0.6578, 0], ["Si", "4a", 0, 0, 0.25]], "relaxed_in": "r²SCAN", "starting_structure": "a calculated one from the Alexandria database", "slab": {"atoms": 24, "thickness_A": 15.1, "surface_cell": {"a": 4.86, "b": 4.86, "gamma": 104.8}}}, "values": {"surface_energy_J_per_m2": 2.46, "work_function_eV": 4.28, "tensile_surface_stress_averaged_over_directions_N_per_m": 2.0, "outer_atoms_move_out_from_slab_middle_A": {"Mo": -0.28}}, "ground_state": {"method": "r²SCAN", "program": "dft", "energy_above_hull_meV_per_atom": 61, "magnetic_order": "none"}, "run_times": {"this_property": ["The learned potential PET-OMat, first guess at the structure, which DFT may not use (6 atoms): 9 s on 4 vCPUs (AMD EPYC).", "The learned potential PET-OMat, screening and relaxations of candidate slabs, 4 runs (at most 112 atoms): from 32 s (1 face) to 2.2 min (13 faces) on 16 vCPUs (AMD EPYC), summing to 3.9 min.", "r²SCAN relaxation in a fixed cell (24 atoms, 64 k-points, cell with vacuum, 6 steps): 4 s on one H100 GPU.", "r²SCAN relaxation in a fixed cell, 3 runs (cell with vacuum): from 16 s (30 atoms, 56 k-points, 5 steps) to 59 s (48 atoms, 40 k-points, 7 steps) on 16 vCPUs, summing to 1.8 min.", "r²SCAN single point, 4 runs: from 21 s (6 atoms, 2,304 k-points) to 4.4 min (24 atoms, 144 k-points, cell with vacuum) on 4 vCPUs, summing to 5.6 min.", "r²SCAN single point, 4 runs: from 20 s (24 atoms, 144 k-points, cell with vacuum) to 53 s (48 atoms, 77 k-points, cell with vacuum) on 16 vCPUs, summing to 2.4 min.", "Together these used 2.5 vCPU-hours and 4 s of an H100.", "These runs were for 4 cuts of its faces together."]}}